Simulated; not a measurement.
{"formula": "Nb3Fe4Ge4", "space_group": "Immm", "property": "relaxed structure and formation energy", "method": {"name": "r²SCAN", "program": "dft", "known_error": "On magnetic metals in our tests, it missed measured formation enthalpies by 0.08 eV per atom and volumes by 2% on average. Its competing phases and elements may have used any of our builds. Put on one zero, their energies agreed within 0.13 meV per atom in nine of ten, but about one magnetic run in fifty ended in another state."}, "notes": ["A learned potential took the relaxation's first steps, and DFT finished it. No distortion of lower symmetry was looked for, except any that an order of spins or orbitals brings, so the crystal may be unstable against one.", "The hull is built from a list of measured and predicted phases of these elements, in the same method. Most of those were relaxed by a learned potential and then loosely by DFT, which in a few left the potential's cell as it was.", "In our tests the cohesive energies of 22 transition metals missed by 0.4 eV per atom on average, and a compound carries its elements' errors in proportion.", "The states at the Fermi level are averaged over about 0.1 eV.", "A label such as Nb1 counts that element's sites, in the structure's order.", "The formation energy is relative to bcc Nb, ferromagnetic bcc Fe and diamond Ge.", "Our list of phases has no other structure of this formula, so none was compared.", "r²SCAN puts the magnetic metals Cr, Fe and Co too low in energy beside many of their compounds, so one that has been made can seem unstable, most of all where that element is among its competing phases. In our tests, the formation energies of CoSb, Co₂P, Zr₂Co, HfCo₂, FeGe, FeSi and Cr₃Si lay about 0.1 to 0.2 eV per atom above measured ones, but those of Pt's alloys with Cr or Fe (CrPt₃, FePt, FePt₃ and Fe₃Pt) lay about as far below.", "r²SCAN can give a metal moments that are too large, or that the real one lacks, and can choose the wrong order."], "structure": {"cell": {"a": 3.58, "b": 7.017, "c": 12.903}, "sites": [["Nb", "2a", 0, 0, 0], ["Nb", "4j", 0.5, 0, 0.3837], ["Fe", "8l", 0, 0.2909, 0.3232], ["Ge", "4h", 0, 0.2061, 0.5], ["Ge", "4i", 0, 0, 0.218]], "relaxed_in": "r²SCAN", "before_relaxation": {"source": "a calculated one from the Alexandria database", "space_group": "Immm", "cell": {"a": 3.834, "b": 6.567, "c": 12.577}, "sites": [["Nb", "2a", 0, 0, 0], ["Nb", "4j", 0.5, 0, 0.376], ["Fe", "8l", 0, 0.3023, 0.3201], ["Ge", "4h", 0, 0.2035, 0.5], ["Ge", "4i", 0, 0, 0.2143]]}}, "values": {"formation_energy_eV_per_atom": -0.188, "energy_above_hull_meV_per_atom": 123, "cohesive_energy_eV_per_atom": 5.05, "band_gap_eV": 0.0, "states_at_fermi_level_per_eV_per_atom": 0.47, "unenhanced_sommerfeld_coefficient_mJ_per_K2_per_mol_of_atoms": 1.11, "density_g_per_cm3": 8.12, "volume_Å3_per_atom": 14.73, "magnetic_order": "antiferromagnetic", "kind_of_order_is_decided_in_this_method": true, "net_moment_μB_per_formula_unit": 0.0, "dimensions_of_bonding": 3, "is_polar": false, "nearest_neighbours_Å": {"Fe–Ge": 2.36, "Nb–Ge": 2.73}, "neighbours": {"Nb1": "6 Ge (4 at 2.73 and 2 at 2.81 Å) and 8 Fe at 3.25 Å", "Nb2": "6 Ge (4 at 2.75 and 2 at 2.79 Å), 6 Fe (4 at 2.82 and 2 at 3.05 Å) and 1 Nb at 3.00 Å", "Fe": "4 Ge (1 at 2.36, 2 at 2.37 and 1 at 2.45 Å), 3 Fe (2 at 2.66 and 1 at 2.93 Å) and 5 Nb (2 at 2.82, 1 at 3.05 and 2 at 3.25 Å)", "Ge1": "2 Fe at 2.36 Å (151° apart) and 6 Nb (2 at 2.73 and 4 at 2.75 Å)", "Ge2": "6 Fe (4 at 2.37 and 2 at 2.45 Å) and 3 Nb (2 at 2.79 and 1 at 2.81 Å)"}, "shortest_distances_of_other_pairs_Å": {"Ge–Ge": 2.89}, "lowest_mixture_of_other_formulas": [{"formula": "NbFeGe", "space_group": "P4/nmm", "share_of_atoms": 0.818, "formation_energy_eV_per_atom": -0.368, "structure_is_from": "our own calculations"}, {"formula": "Fe3Ge", "space_group": "Pm-3m", "share_of_atoms": 0.121, "formation_energy_eV_per_atom": -0.075, "structure_is_from": "the Materials Project"}, {"formula": "Ge", "share_of_atoms": 0.061}], "energy_above_that_mixture_meV_per_atom": 123}, "run_times": {"relaxation_and_ground_state": ["The learned potential PET-OMat, first guess at the structure, which DFT may not use (11 atoms): 14 s on 4 vCPUs (AMD EPYC).", "r²SCAN single point, 5 runs (11 atoms): from 15 s (288 k-points, light settings) to 37 s (288 k-points, spin-polarised, light settings) on 4 vCPUs (Intel Xeon), summing to 2.2 min.", "r²SCAN single point, 17 runs (spin-polarised): from 14 s to 64 s (both of those: 22 atoms, 144 k-points, light settings) on 16 vCPUs, summing to 9.5 min.", "r²SCAN relaxation, 4 runs (spin-polarised): from 26 s (11 atoms, 240 k-points, 2 steps) to 91 s (22 atoms, 120 k-points, 10 steps) on 16 vCPUs (Intel Xeon), summing to 4.2 min.", "r²SCAN single point with band energies (22 atoms, 288 k-points, bands at 150 k-points, spin-polarised): 1.7 min on 16 vCPUs (Intel Xeon).", "Together these used 4.2 vCPU-hours."]}}